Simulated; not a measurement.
{"formula": "ZrSe2", "space_group": "P-3m1", "property": "relaxed structure and ground state", "method": {"name": "PBE+D3", "program": "dft", "in_general": "The crystal is relaxed with density functional theory in a plane-wave PAW code, using PBE+D3, with spin. That is PBE, a GGA functional, with the D3(BJ) correction for dispersion forces. DFT starts from a learned potential's guess (PET-MAD or PET-OMat) where that lies near the starting structure, and from the starting structure too where the guess goes far. A few collinear magnetic orders are tried wherever a moment survives, and the relaxation keeps the starting symmetry unless such an order lowers it. All this is at 0 K, for perfectly ordered crystals, without zero-point energy, spin–orbit coupling or a Hubbard U."}, "structure": {"cell": {"a": 3.736, "c": 6.036}, "sites": [["Zr", "1a", 0, 0, 0], ["Se", "2d", "1/3", "2/3", 0.2648]], "relaxed_in": "PBE+D3", "starting_structure": "a calculated one from the Materials Project", "before_relaxation": {"space_group": "P-3m1", "cell": {"a": 3.811, "c": 6.4}, "sites": [["Zr", "1a", 0, 0, 0], ["Se", "2d", "1/3", "2/3", 0.2441]]}}, "values": {"volume_Å3_per_atom": 24.32, "density_g_per_cm3": 5.67, "formation_energy_eV_per_atom": -1.345, "band_gap_eV": 0.0, "magnetic_order": "none"}, "notes_on_the_results": {"notes": ["Relaxed ZrSe₂: space group P-3m1, 3 atoms in the primitive cell, 24.32 Å³ per atom, 5.67 g/cm³", "Neighbours: Zr has 6 Se at 2.68 Å [ZrSe₆ octahedron]. Se has 3 Zr at 2.68 Å. The shortest Zr–Zr distance is 3.74 Å.", "The strongest bonds, judged by their lengths, form layers, and the shortest contact between those is Se–Se at 3.57 Å.", "Formation energy: −1.345 eV per atom, from hcp Zr (space group P6_3/mmc) and trigonal Se (space group P3_121).", "Magnetism: no moments. No lower state came from starting with parallel spins.", "Band gap (PBE+D3): none, or under 0.05 eV, as the valence and conduction bands touch or nearly do. They are at most 0.03 eV apart, and the search goes no further. The density of states at the Fermi level, averaged over about 0.1 eV, is 0.03 per eV per atom."]}, "run_times": {"this_calculation": ["PBE+D3 single point, 4 runs (3 atoms): from 1 s (450 k-points, light settings) to 4 s (450 k-points, spin-polarised, light settings) on 4 vCPUs (AMD EPYC), summing to 10 s.", "PBE+D3 relaxation, 2 runs (3 atoms): 7 s (600 k-points, 5 steps) and 17 s (288 k-points, 7 steps) on 4 vCPUs.", "PBE+D3 relaxation (3 atoms, 3,564 k-points, 5 steps): 13 s on 16 vCPUs (AMD EPYC).", "PBE+D3 single point with band energies, 3 runs (3 atoms, 756 k-points): from 2 s (bands at 26 k-points) to 20 s (bands at 1,190 k-points) on 4 vCPUs, summing to 26 s.", "s-dftd3, D3 dispersion energies at several volumes (3 atoms): 2 s on 4 vCPUs (AMD EPYC).", "Together these used 7.6 vCPU-minutes."]}}